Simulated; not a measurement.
{"formula": "TiW2Te2Se4", "space_group": "P3m1", "property": "relaxed structure and formation energy", "method": {"name": "r²SCAN+rVV10", "program": "our DFT code", "known_error": "On layered crystals in our tests, it missed measured formation enthalpies by 0.08 eV per atom and volumes by 1.9% on average. Its competing phases and elements may have used any of our builds. Put on one zero, their energies agreed within 0.13 meV per atom in nine of ten, but about one magnetic run in fifty ended in another state."}, "notes": ["A learned potential took the relaxation's first steps, and DFT finished it. No distortion of lower symmetry was looked for, except any that an order of spins or orbitals brings, so the crystal may be unstable against one.", "The values with spin–orbit coupling rest on a further run, with no atom moved. All the others leave it out. In our tests on six compounds, our DFT code and VASP differed by 0.01 eV per atom on average in the coupling's effect on the formation energy.", "The hull is built from a list of measured and predicted phases of these elements, in the same method. Most of those were relaxed by a learned potential and then loosely by DFT, which in a few left the potential's cell as it was.", "In our tests the cohesive energies of 22 transition metals missed by 0.4 eV per atom on average, and a compound carries its elements' errors in proportion.", "The states at the Fermi level are averaged over about 0.1 eV.", "A label such as W1 counts that element's sites, in the structure's order.", "Our list of phases has no other structure of this formula, so none was compared."], "structure": {"cell": {"a": 3.401, "c": 20.862}, "sites": [["Ti", "1a", 0, 0, 0], ["W", "1a", 0, 0, 0.3585], ["W", "1b", "1/3", "2/3", 0.6695], ["Te", "1b", "1/3", "2/3", 0.0908], ["Te", "1b", "1/3", "2/3", 0.9095], ["Se", "1a", 0, 0, 0.5913], ["Se", "1a", 0, 0, 0.7477], ["Se", "1b", "1/3", "2/3", 0.2804], ["Se", "1b", "1/3", "2/3", 0.4367]], "relaxed_in": "r²SCAN+rVV10", "before_relaxation": {"source": "a calculated one from the Alexandria database", "space_group": "P3m1", "cell": {"a": 3.392, "c": 22.652}, "sites": [["Ti", "1a", 0, 0, 0], ["W", "1a", 0, 0, 0.3564], ["W", "1b", "1/3", "2/3", 0.6703], ["Te", "1b", "1/3", "2/3", 0.0864], ["Te", "1b", "1/3", "2/3", 0.9137], ["Se", "1a", 0, 0, 0.5972], ["Se", "1a", 0, 0, 0.7435], ["Se", "1b", "1/3", "2/3", 0.2833], ["Se", "1b", "1/3", "2/3", 0.4295]]}}, "values": {"formation_energy_eV_per_atom": -0.559, "energy_above_hull_meV_per_atom": 127, "cohesive_energy_eV_per_atom": 4.73, "band_gap_eV": 0.0, "states_at_fermi_level_per_eV_per_atom": 0.24, "unenhanced_sommerfeld_coefficient_mJ_per_K2_per_mol_of_atoms": 0.57, "density_g_per_cm3": 7.84, "volume_Å3_per_atom": 23.22, "magnetic_order": "none", "formation_energy_with_spin_orbit_eV_per_atom": -0.542, "band_gap_with_spin_orbit_eV": 0.0, "states_at_fermi_level_with_spin_orbit_per_eV_per_atom": 0.24, "dimensions_of_bonding": 2, "is_polar": true, "nearest_neighbours_Å": {"W–Se": 2.55, "Ti–Te": 2.72}, "neighbours": {"Ti": "6 Te (3 at 2.72 and 3 at 2.73 Å) and 6 Ti at 3.40 Å [TiTe₆ trigonal prism]", "W1 and W2": "6 Se at 2.55 Å and 6 W at 3.40 Å [WSe₆ trigonal prism]", "Te1 and Te2": "3 Ti at 2.72 to 2.73 Å", "Se1, Se2, Se3 and Se4": "3 W at 2.55 Å"}, "lowest_mixture_of_other_formulas": [{"formula": "WSe2", "space_group": "P6_3/mmc", "share_of_atoms": 0.667, "formation_energy_eV_per_atom": -0.614, "structure_is_from": "the Materials Project"}, {"formula": "TiTe2", "space_group": "P-3m1", "share_of_atoms": 0.333, "formation_energy_eV_per_atom": -0.83, "structure_is_from": "the Materials Project"}], "energy_above_that_mixture_meV_per_atom": 127}, "notes_on_the_results": {"notes": ["Through its 6 Te, Ti shares edges with 6 Ti. Through its 6 Se, each W shares edges with 6 W.", "The strongest bonds, judged by their lengths, form layers, and the shortest contact between those is Se–Se at 3.78 Å.", "The formation energy is relative to ω-Ti (lower in r²SCAN+rVV10 than its usual form), bcc W, trigonal Te and trigonal Se.", "No lower state came from starting with parallel or opposed spins.", "It has no gap, as the valence and conduction bands overlap, by at least 0.36 eV.", "With spin–orbit coupling it has no gap, as the valence and conduction bands overlap by at least 0.43 eV. Without it there is none, as they overlap by at least 0.36 eV. The two overlaps come from different k-points, so a change in them needn't all be the coupling's."]}, "run_times": {"relaxation_and_ground_state": ["The learned potential PET-MAD, first guess at the structure, which DFT may not use (9 atoms): 15 s on 4 vCPUs (AMD EPYC).", "Our DFT code, r²SCAN+rVV10 single point, 5 runs (9 atoms): from 18 s (200 k-points, light settings) to 74 s (200 k-points, spin-polarised, light settings) on 4 vCPUs (Intel Xeon), summing to 3.5 min.", "Our DFT code, r²SCAN+rVV10 single point, 3 runs (18 atoms, 100 k-points, spin-polarised, light settings): 31 to 47 s each on 16 vCPUs (Intel Xeon), summing to 2.1 min.", "Our DFT code, r²SCAN+rVV10 relaxation, 4 runs (9 atoms): from 6 s (225 k-points, 2 steps) to 40 s (225 k-points, spin-polarised, 6 steps) on 16 vCPUs, summing to 97 s.", "Our DFT code, r²SCAN+rVV10 single point with band energies, 2 runs (9 atoms, 288 k-points): 13 s (bands at 348 k-points) and 27 s (bands at 168 k-points) on 16 vCPUs.", "Our DFT code, r²SCAN+rVV10 single point with band energies (9 atoms, 288 k-points, bands at 15 k-points): 36 s on 4 vCPUs (Intel Xeon).", "Our DFT code, r²SCAN+rVV10 single point with density of states (9 atoms, 144 k-points, 1,152-point k-mesh for the density of states): 15 s on 16 vCPUs (Intel Xeon).", "Our DFT code, r²SCAN+rVV10+SOC single point with density of states (9 atoms, 144 k-points, 1,152-point k-mesh for the density of states): 48 s on 16 vCPUs (Intel Xeon).", "Our DFT code, r²SCAN+rVV10+SOC single point with band energies (9 atoms, 144 k-points, bands at 10 k-points): 22 s on 16 vCPUs (Intel Xeon).", "Together these used 1.8 vCPU-hours."]}}